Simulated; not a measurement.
{"formula": "Y6ZnSe3S2", "space_group": "C2/m", "property": "band gap", "method": {"name": "HSE06, without phonons or spin–orbit coupling", "program": "dft", "known_error": "In our tests HSE06 closed several narrow gaps, of up to 0.3 eV, and an optical one of 0.75 eV. A zero can also be false where the real crystal has a lower symmetry."}, "notes": ["The calculation keeps the crystal's symmetry, so it could miss a gap that needs orbitals or charges to order, or atoms to pair."], "structure": {"cell": {"a": 6.975, "b": 12.052, "c": 7.043, "beta": 109.17}, "sites": [["Y", "4i", 0.2527, 0, 0.7654], ["Y", "8j", 0.2434, 0.1655, 0.2348], ["Zn", "2a", 0, 0, 0], ["Se", "2d", 0, 0.5, 0.5], ["Se", "4h", 0, 0.1688, 0.5], ["S", "4g", 0, 0.334, 0]], "relaxed_in": "r²SCAN", "starting_structure": "a calculated one from the Alexandria database"}, "values": {"band_gap_eV": 0.0}, "ground_state": {"method": "r²SCAN", "program": "dft", "energy_above_hull_meV_per_atom": 0, "band_gap_eV": 0.0, "magnetic_order": "none"}, "run_times": {"this_property": ["HSE06 single point with band energies (12 atoms, 63 k-points, bands at 10 k-points): 4.8 min on 16 vCPUs (AMD EPYC)."]}}